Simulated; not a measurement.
{"formula": "Rb4MoF10", "space_group": "Cm", "property": "relaxed structure and formation energy", "method": {"name": "r²SCAN", "program": "dft", "known_error": "On oxides and halides in our tests, it missed measured formation enthalpies by 0.07 eV per atom and volumes by 1% on average. Its competing phases and elements may have used any of our builds. Put on one zero, their energies agreed within 0.13 meV per atom in nine of ten, but about one magnetic run in fifty ended in another state."}, "notes": ["The hull is built from a list of measured and predicted phases of these elements, in the same method. Most of those were relaxed by a learned potential and then loosely by DFT, which in a few left the potential's cell as it was.", "In our tests the cohesive energies of 22 transition metals missed by 0.4 eV per atom on average, and a compound carries its elements' errors in proportion.", "A label such as Rb1 counts that element's sites, in the structure's order.", "The formation energy is relative to bcc Rb, bcc Mo and F₂ molecules.", "The gap of a halide in r²SCAN is typically 25 to 35% too narrow, by our tests."], "values": {"formation_energy_eV_per_atom": -2.853, "energy_above_hull_meV_per_atom": 5, "cohesive_energy_eV_per_atom": 4.01, "band_gap_eV": 1.25, "gap_is_direct": true, "least_direct_gap_eV": 1.25, "density_g_per_cm3": 3.61, "volume_Å3_per_atom": 19.27, "magnetic_order": "none", "dimensions_of_bonding": 3, "is_polar": true, "nearest_neighbours_Å": {"Mo–F": 1.9, "Rb–F": 2.6}, "neighbours": {"Rb1": "7 F at 2.61 to 3.23 Å [2 more F at 3.67 Å]", "Rb2": "8 F at 2.65 to 3.05 Å [2 more F at 3.53 Å]", "Rb3": "6 F (2 at 2.60, 2 at 2.88 and 2 at 2.92 Å)", "Rb4": "8 F (2 at 2.61, 5 at 2.94 to 3.04 and 1 at 3.46 Å, the nearest two 82° apart) [2 more F at 4.01 Å]", "Mo": "8 F at 1.90 to 1.97 Å [MoF₈ square antiprism]", "F1": "1 Mo at 1.90 Å and 1 Rb at 2.95 Å", "F2": "1 Mo at 1.91 Å and 4 Rb (1 at 3.02, 1 at 3.46 and 2 at 3.53 Å)", "F3": "4 Rb (1 at 2.60, 2 at 2.61 and 1 at 2.65 Å)", "F4, F5 and F6": "1 Mo at 1.95 to 1.97 Å and 3 Rb at 2.88 to 3.23 Å"}, "shortest_distances_of_other_pairs_Å": {"Rb–Rb": 3.89}, "lowest_mixture_of_other_formulas": [{"formula": "RbMoF7", "space_group": "Pa-3", "share_of_atoms": 0.6, "formation_energy_eV_per_atom": -2.849, "structure_is_by_analogy": true}, {"formula": "RbF", "space_group": "Fm-3m", "share_of_atoms": 0.4, "formation_energy_eV_per_atom": -2.87, "structure_is_from": "the Materials Project"}], "energy_above_that_mixture_meV_per_atom": 5}, "structure": {"cell": {"a": 12.6, "b": 6.634, "c": 9.016, "beta": 129.89}, "sites": [["Rb", "2a", 0, 0, 0], ["Rb", "2a", 0.1408, 0, 0.5634], ["Rb", "2a", 0.3732, 0, 0.1652], ["Rb", "2a", 0.7671, 0, 0.4277], ["Mo", "2a", 0.5432, 0, 0.7456], ["F", "2a", 0.6299, 0, 0.0121], ["F", "2a", 0.6881, 0, 0.7306], ["F", "4b", 0.0661, 0.241, 0.2762], ["F", "4b", 0.139, 0.2391, 0.8508], ["F", "4b", 0.4124, 0.172, 0.7341], ["F", "4b", 0.458, 0.1725, 0.5201]], "relaxed_in": "r²SCAN", "before_relaxation": {"source": "a guess, made by putting other elements into another crystal's structure, and relaxing or resizing it with learned potentials", "space_group": "P1", "cell": {"a": 6.423, "b": 7.333, "c": 7.591, "alpha": 79, "beta": 65.07, "gamma": 64.17}, "sites": [["Rb", "1a", 0, 0, 0], ["Rb", "1a", 0.1492, 0.256, 0.4334], ["Rb", "1a", 0.3831, 0.4202, 0.817], ["Rb", "1a", 0.7591, 0.8718, 0.5927], ["Mo", "1a", 0.5362, 0.6408, 0.2522], ["F", "1a", 0.2226, 0.8795, 0.2884], ["F", "1a", 0.2792, 0.5933, 0.4872], ["F", "1a", 0.3035, 0.142, 0.7236], ["F", "1a", 0.3596, 0.5532, 0.1537], ["F", "1a", 0.5909, 0.7467, 0.9923], ["F", "1a", 0.5918, 0.8768, 0.2699], ["F", "1a", 0.6525, 0.5873, 0.465], ["F", "1a", 0.6738, 0.3487, 0.2665], ["F", "1a", 0.8249, 0.1343, 0.7283], ["F", "1a", 0.8954, 0.5529, 0.1182]]}}, "notes_on_the_results": {"notes": ["DFT reaches this structure both by itself and after a learned potential has taken the relaxation's first steps. No distortion of lower symmetry was looked for, except any that an order of spins or orbitals brings, so the crystal may be unstable against one.", "The crystal's relaxation began in space group P1 with 15 atoms in the primitive cell, and ended within 0.03 Å of the higher symmetry of space group Cm.", "No other structure of this formula was found to lie lower.", "No moments survive from a start with parallel spins.", "The band gap is direct, at the zone-boundary point k = (1, 0, 0). The valence bands are as high at Γ, to within 0.01 eV. Here k is in the reciprocal axes of the conventional cell."]}, "run_times": {"relaxation_and_ground_state": ["The learned potential PET-MAD, first guess at the structure, which DFT may not use (15 atoms): 15 s on 4 vCPUs (Intel Xeon).", "r²SCAN single point, 2 runs (15 atoms, spin-polarised): 13 s (36 k-points) and 16 s (48 k-points) on 16 vCPUs (Intel Xeon).", "r²SCAN relaxation, 4 runs (15 atoms): from 11 s (3×3×3 k-mesh, 2 steps) to 23 s (48 k-points, 8 steps) on 16 vCPUs, summing to 65 s.", "r²SCAN single point with band energies (15 atoms, 48 k-points, bands at 155 k-points): 12 s on 16 vCPUs (AMD EPYC).", "r²SCAN single point with band energies (15 atoms, 48 k-points, bands at 15 k-points): 32 s on 4 vCPUs (Intel Xeon).", "Together these used 31 vCPU-minutes."]}}